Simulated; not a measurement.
{"formula": "Cs4TlCe3Se8", "space_group": "R-3m", "property": "orbital make-up of the electronic states", "method": {"name": "r²SCAN+rVV10, with Löwdin's projections of the states", "program": "our DFT code", "known_error": "In our tests on 61 crystals, our DFT code and VASP agreed within 0.05 eV on a centre and 1 point on a share nine times in ten, but another choice of orbitals often changes a share by 10 to 60% of itself, and typically moves a centre by 0.1 eV, or by 0.3 for an early metal's d and 0.7 for a metal's p."}, "notes": ["Our DFT code projects the states on free atoms' orbitals, made orthogonal by Löwdin's method, and our own script averages over energy, so counts and shares are approximate.", "A shell's centre is the mean energy of the middle 80% of its filled states, over all its element's atoms, and its marks are the means around their 10% and 90% points. Its count includes its share of the bonds, so a formally empty shell has one too.", "Energies are from the Fermi level, and states are counted down to −12 eV, or −17 for Cs 5p, Tl 6s, Tl 6p, Ce 5d and Se 4p. A shell may have gaps between its marks, so its centre is a mean and needn't be a level. Weight in a distant band can pull a mark far out, and the centre too.", "Densities of states are of both spins, and are converged to about 5%, except beside narrow peaks and in dips. Those at the Fermi level are averaged over about 0.1 eV, so beside a steep edge they take in its tail.", "The empty d shell of Cs isn't projected on, though those of Ca, Sr and Ba are. So the other atoms' figures take in part of that weight, and can read up to about a fifth higher than they would beside one of those three.", "The rest of the states lies in shells that aren't named, such as most elements' outer s, or in no orbital, as between the atoms. Most metals' empty p shells aren't projected on, so their neighbours' counts and shares take in part of that weight.", "The d shell of Ce is wide enough to take in part of the neighbours' states, so its weight in the filled states and at the Fermi level can be too high.", "These states are calculated without spin–orbit coupling, which would split Ce 4f, Cs 5p, Se 4p and Tl 6p.", "The remaining notes are on the crystal's structure and ground state.", "r²SCAN leaves the 4f electron of trivalent Ce at the Fermi level, which can make an insulator a metal. A partly filled 4f shell has several states in r²SCAN, and a calculation can end in one that is up to 0.1 eV per atom above the lowest.", "r²SCAN+rVV10 can give a metal moments that are too large, or that the real one lacks, and can choose the wrong order."], "caution": "The crystal's structure or ground state is in some doubt; see the notes after the results.", "values": {"filled_shells": {"Cs 5p": {"electrons_per_atom": 6.0, "centre_eV": -8.96, "lower_mark_eV": -9.3, "upper_mark_eV": -8.7}, "Tl 6s": {"electrons_per_atom": 1.6, "centre_eV": -5.03, "lower_mark_eV": -6.9, "upper_mark_eV": -0.3}, "Tl 6p": {"electrons_per_atom": 1.3, "centre_eV": null, "lower_mark_eV": null, "upper_mark_eV": -1.9}, "Ce 5d": {"electrons_per_atom": 1.8, "centre_eV": null, "lower_mark_eV": null, "upper_mark_eV": -1.7}, "Ce 4f": {"electrons_per_atom": 1.1, "centre_eV": -0.49, "lower_mark_eV": -1.8, "upper_mark_eV": 0.0}, "Se 4p": {"electrons_per_atom": 4.8, "centre_eV": -2.08, "lower_mark_eV": -3.1, "upper_mark_eV": -1.2}}, "states_at_the_fermi_level_per_eV_per_atom": 1.11, "mean_states_per_eV_per_atom_in_ranges_from_the_fermi_level": {"−1.5 to 0 eV": 0.56, "−0.3 to 0 eV": 0.54, "0 to 0.3 eV": 0.43, "0 to 1.5 eV": 0.88}, "shares_at_the_fermi_level_percent": {"Ce 4f": 83, "Se 4p": 9, "Tl 6s": 5, "Ce 5d": 2, "the rest": 1}, "states_at_the_fermi_level_per_eV_per_atom_of_its_element": {"Tl 6s": 0.98, "Tl 6p": 0.015, "Ce 5d": 0.13, "Ce 4f": 4.91, "Se 4p": 0.2}}, "structure": {"cell": {"a": 8.739, "c": 24.903}, "sites": [["Cs", "3a", 0, 0, 0], ["Cs", "9e", 0.5, 0, 0], ["Tl", "3b", 0, 0, 0.5], ["Ce", "9d", 0.5, 0, 0.5], ["Se", "6c", 0, 0, 0.2302], ["Se", "18h", 0.1613, 0.8387, 0.1032]], "relaxed_in": "r²SCAN+rVV10", "starting_structure": "a calculated one from the Alexandria database"}, "ground_state": {"method": "r²SCAN+rVV10", "program": "our DFT code", "energy_above_hull_meV_per_atom": 39, "magnetic_order": "ferromagnetic", "kind_of_order_is_decided_in_this_method": false}, "notes_on_the_results": {"notes": ["Part of Tl 6p lies far down, among the s bands, which pull its lower mark down to −12.2 eV, and can pull its centre too, which comes out at −4.46 eV, so neither is given as a value.", "Part of Ce 5d lies far down, among the s bands, which pull its lower mark down to −11.5 eV, and can pull its centre too, which comes out at −3.29 eV, so neither is given as a value.", "Within 1.5 eV of the Fermi level the density of states, per eV and atom and averaged over about 0.1 eV, is highest (5.45) at the upper end of that range. Unaveraged, it is under 0.002, as in a gap or a very light band, from about +0.28 to +0.78 eV.", "The remaining notes are on the crystal's structure and ground state.", "The magnetic order is undecided, since the lowest states are too close to rank with confidence.", "The ground state's Fermi level lies about 0.2 eV below a gap of about 0.5 eV, with 2 holes between them for every 16 atoms."]}, "run_times": {"this_property": ["Our DFT code, r²SCAN+rVV10 single point with density of states (16 atoms, 5×5×5 k-mesh, 9×9×9 k-mesh for the density of states, spin-polarised): 12 min on 16 vCPUs (Intel Xeon)."]}}